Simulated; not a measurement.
{"formula": "PtAu2Zn3", "space_group": "C2/c", "property": "plasma frequency and Fermi velocity", "method": {"name": "r²SCAN", "program": "The DFT code and BoltzTraP2 26.3.1", "known_error": "In our tests on 28 metals, its plasma frequencies missed the measured ones by 13% in the median and were mostly too high, most of all in the magnets Fe and FeSn, at 1.7 and 2.6 times the measured."}, "notes": ["BoltzTraP2 interpolated the bands from 6953 irreducible k-points. The sums over the Fermi surface are at 300 K, without spin–orbit coupling. The plasma frequency is Drude's, unscreened. All electrons are taken to have one mean free path λ, which isn't calculated. Correlations that make electrons heavier are left out."], "structure": {"cell": {"a": 13.826, "b": 5.33, "c": 5.013, "beta": 97.34}, "sites": [["Pt", "4e", 0, 0.141, 0.25], ["Au", "8f", 0.1707, 0.3779, 0.0983], ["Zn", "4e", 0, 0.6381, 0.25], ["Zn", "8f", 0.1571, 0.1176, 0.5881]], "relaxed_in": "r²SCAN", "starting_structure": "a calculated one from the Alexandria database"}, "values": {"plasma_frequency_eV": 6.68, "rms_fermi_velocity_1e5_m_per_s": 9.51, "resistivity_times_mean_free_path_1e-16_ohm_m2": 11.1, "lowest_plasma_frequency_eV": 6.03, "highest_plasma_frequency_eV": 7.11, "resistivity_times_mean_free_path_along_best_axis_1e-16_ohm_m2": 10.1, "resistivity_times_mean_free_path_along_worst_axis_1e-16_ohm_m2": 12.3}, "ground_state": {"method": "r²SCAN", "program": "dft", "energy_above_hull_meV_per_atom": 50, "magnetic_order": "none"}, "notes_on_the_results": {"notes": ["The plasma frequency is 7.11 eV at 33° from [101], 6.84 along b and 6.03 at 17° from [10−1], with a root mean square of 6.68. On their own k-mesh, these sums have 0.29 states per eV and atom at the Fermi level.", "The resistivity times λ is 10.1 × 10⁻¹⁶ Ω m² at 22° from the normal to the ab plane, 11.0 along b and 12.3 at 3° from [10−1], with a harmonic mean of 11.1."]}, "run_times": {"this_property": ["r²SCAN single point with band energies, 15 runs (12 atoms, 240 k-points): from 16 s (bands at 112 k-points) to 57 s (bands at 854 k-points) on 16 vCPUs (Intel Xeon), summing to 8.6 min.", "BoltzTraP2, band interpolation and Boltzmann transport, 4 runs (12 atoms, 5 bands): from 12 s (854 irreducible k-points) to 37 s (2,448 irreducible k-points) on 4 vCPUs (AMD EPYC), summing to 81 s.", "BoltzTraP2, band interpolation and Boltzmann transport (12 atoms, 5 bands, 6,953 irreducible k-points): 1.8 min on 32 vCPUs (AMD EPYC).", "Together these used 3.4 vCPU-hours."]}}